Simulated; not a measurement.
{"formula": "Rb3Dy3TeS8", "space_group": "R-3m", "property": "relaxed structure and formation energy", "method": {"name": "r²SCAN+rVV10", "program": "our DFT code"}, "notes": ["A learned potential took the relaxation's first steps, and DFT finished it. No distortion of lower symmetry was looked for, except any that an order of spins or orbitals brings, so the crystal may be unstable against one.", "The values with spin–orbit coupling rest on a further run, with no atom moved. All the others leave it out.", "The hull is built from a list of measured and predicted phases of these elements, in the same method. Most of those were relaxed by a learned potential and then loosely by DFT, which in a few left the potential's cell as it was.", "A label such as S1 counts that element's sites, in the structure's order.", "Our list of phases has no other structure of this formula, so none was compared.", "Dy is calculated as trivalent, with its 4f electrons held in the core, so their moment and levels are left out. Its PAW file is pslibrary's, regenerated with an added f projector that was set by agreement with VASP.", "Holding 4f in the core leaves false steps in formation energy from one lanthanide to the next. The energy above the hull mostly cancels these steps. A frozen 4f shell overstates the lanthanides' contraction. In our r²SCAN tests against measured cells, insulators' volumes were typically 2% too large with Pr or Nd and 1 to 2% too small with Dy to Tm, against 0.5% too large with Y, La or Lu.", "The gap in r²SCAN+rVV10 is usually too narrow, but the 4f levels that are left out, above all Pr's and Tb's, can really lie inside a wide gap, and make the real one narrower still.", "Its values with spin–orbit coupling are our DFT code's without it, plus the changes that VASP finds in r²SCAN, since our DFT code can't add it with our PAW files that hold 4f electrons in the core."], "structure": {"cell": {"a": 7.967, "c": 23.177}, "sites": [["Rb", "9d", 0.5, 0, 0.5], ["Dy", "9e", 0.5, 0, 0], ["Te", "3a", 0, 0, 0], ["S", "6c", 0, 0, 0.2694], ["S", "18h", 0.163, 0.837, 0.0632]], "relaxed_in": "r²SCAN+rVV10", "before_relaxation": {"source": "a calculated one from the Alexandria database", "space_group": "R-3m", "cell": {"a": 8.054, "c": 23.457}, "sites": [["Rb", "9d", 0.5, 0, 0.5], ["Dy", "9e", 0.5, 0, 0], ["Te", "3a", 0, 0, 0], ["S", "6c", 0, 0, 0.2701], ["S", "18h", 0.1628, 0.8372, 0.0623]]}}, "values": {"formation_energy_eV_per_atom": -1.74, "energy_above_hull_meV_per_atom": 14, "band_gap_eV": 2.09, "gap_is_direct": false, "least_direct_gap_eV": 2.23, "density_g_per_cm3": 4.41, "volume_Å3_per_atom": 28.31, "magnetic_order_without_4f_moments": "none", "formation_energy_with_spin_orbit_eV_per_atom": -1.734, "band_gap_with_spin_orbit_eV": 2.04, "least_direct_gap_with_spin_orbit_eV": 2.16, "dimensions_of_bonding": 3, "is_polar": false, "nearest_neighbours_Å": {"Te–S": 2.68, "Dy–S": 2.74, "Rb–S": 3.31}, "neighbours": {"Rb": "6 S at 3.31 Å", "Dy": "6 S (2 at 2.74 and 4 at 2.75 Å) [DyS₆ octahedron, angles 84 to 96°]", "Te": "6 S at 2.68 Å [TeS₆ octahedron, angles 87 to 93°]", "S1": "3 Dy at 2.74 Å and 3 Rb at 3.31 Å", "S2": "1 Te at 2.68 Å, 2 Dy at 2.75 Å and 2 Rb at 3.31 Å"}, "shortest_distances_of_other_pairs_Å": {"Rb–Rb": 3.98, "Dy–Dy": 3.98}, "lowest_mixture_of_other_formulas": [{"formula": "RbDyS2", "space_group": "R-3m", "share_of_atoms": 0.4, "formation_energy_eV_per_atom": -2.182, "structure_is_from": "the Materials Project"}, {"formula": "Rb2TeS3", "space_group": "P2_1/c", "share_of_atoms": 0.3, "formation_energy_eV_per_atom": -0.882, "structure_is_by_analogy": true}, {"formula": "Dy6S11", "space_group": "P1", "share_of_atoms": 0.283, "formation_energy_eV_per_atom": -2.178, "structure_is_by_analogy": true}, {"formula": "Te", "share_of_atoms": 0.017}], "energy_above_that_mixture_meV_per_atom": 14}, "notes_on_the_results": {"notes": ["Through its 6 S, Dy shares edges with 4 Dy and 2 Te. Through its 6 S, Te shares edges with 6 Dy. That count leaves out Rb.", "The formation energy is relative to bcc Rb, hcp Dy (taken without spin, though weak 5d moments would lower that metal by about 20 meV per atom in r²SCAN with 4f frozen), trigonal Te and orthorhombic S₈.", "No moments survive from a start with parallel spins.", "The band gap is indirect, from a point near k = (0.27, 0.37, 0.97) to the zone-boundary point k = (0, 0, 1.5). The least direct gap lies at the zone-boundary point k = (0.5, 0, 0.5). Here k is in the reciprocal axes of the conventional cell.", "In VASP's r²SCAN, the gap with spin–orbit coupling is 2.07 eV, against 2.12 eV without it."], "on_the_method": {"known_error": "On compounds with a large volume per atom in our tests, it missed measured formation enthalpies by 0.06 eV per atom and volumes by 1.7% on average. Its competing phases and elements may have used any of our builds. Put on one zero, their energies agreed within 0.13 meV per atom in nine of ten, but about one magnetic run in fifty ended in another state."}}, "run_times": {"relaxation_and_ground_state": ["The learned potential PET-OMat, first guess at the structure, which DFT may not use (15 atoms): 8 s on 4 vCPUs (AMD EPYC).", "Our DFT code, r²SCAN+rVV10 single point, 2 runs (15 atoms): 20 s (108 k-points) and 34 s (25 k-points, spin-polarised) on 4 vCPUs (Intel Xeon).", "Our DFT code, r²SCAN+rVV10 relaxation (15 atoms, 25 k-points, 4 steps): 12 s on 16 vCPUs (Intel Xeon).", "Our DFT code, r²SCAN+rVV10 single point with band energies, 4 runs (15 atoms, 25 k-points): from 5 s (bands at 21 k-points) to 16 s (bands at 40 k-points) on 16 vCPUs, summing to 41 s."]}}